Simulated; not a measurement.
{"formula": "SrTiO3", "space_group": "Pm-3m", "property": "point defect", "of": {"defect": "F on O's site"}, "method": {"name": "r²SCAN supercell at one k-point, searched from several starting structures in PBEsol, corrected for its size, and set against HSE06's band edges, with the energies of the states that are stable or nearly so from a larger supercell of 130 atoms", "program": "VASP 6.6.1, with our DFT code for the band edges and the permittivity, and pydefect 0.10.1 for the correction", "known_error": "Twenty donors' levels were 0.15 eV from measured ones on average, but the seven deeper than 0.1 eV were 0.4 off and the worst 1.4; formation energies were 0.5 eV off for Schottky and Frenkel pairs, nearly all in halides, and a like calculation of neutral oxygen vacancies was 0.8 eV off; those tests had no larger supercell."}, "notes": ["The remaining notes are on the crystal's structure and ground state.", "The gap in r²SCAN is typically 20 to 30% too narrow, by our tests."], "caution": "Some of these results are doubtful; see the notes after them.", "values": {"host_band_gap_eV": 3.34, "stable_charges": [1, 0], "further_charges_may_be_stable": true, "transition_levels": [{"charges": "+1/0", "above_valence_band_eV": 3.34, "below_conduction_band_eV": 0.0, "kind": "shallow donor"}], "formation_energy_with_fermi_level_at_valence_band_top_eV": {"+1": -3.22, "0": 0.12}, "formation_energy_with_fermi_level_in_mid_gap_eV": -1.55, "growth_for_these_energies": {"favours_the_defect": "most", "chemical_potentials_from_elements_at_0_K_eV": {"F": -5.18, "O": -4.65}, "in_equilibrium_with": ["solid SrF₂ from the Materials Project", "solid TiO from the Materials Project"]}}, "structure": {"cell": {"a": 3.907}, "sites": [["Sr", "1a", 0, 0, 0], ["Ti", "1b", 0.5, 0.5, 0.5], ["O", "3c", 0, 0.5, 0.5]], "relaxed_in": "r²SCAN", "starting_structure": "a measured one from the Crystallography Open Database"}, "ground_state": {"method": "r²SCAN", "program": "our DFT code", "energy_above_hull_meV_per_atom": 0, "magnetic_order": "none"}, "notes_on_the_results": {"notes": ["The perfect crystal gains by a distortion that a defect or a carrier set off in another calculation, so it is probably unstable at 0 K, and these numbers are for the undistorted form.", "Charges from +1 to −1 were calculated, in a supercell of 60 atoms whose images lie 9.6 Å apart. There, at one mean-value k-point, away from Γ, VASP relaxed six defect structures with PBEsol, and then, with r²SCAN, the best at each charge that the defect held. A relaxation stops, often at its first step in the second functional, once it is predicted to gain under 4 meV more in the first or 8 meV in the second, and that gain is counted. One that runs out of steps may have up to 50 meV left. The size correction (after Kumagai and Oba) uses a static permittivity taken as over 200. In our DFT code's perturbation theory with r²SCAN a polar vibration is imaginary, at 87i cm⁻¹, so the crystal has no static permittivity of its own, and that vibration is taken as real and very soft.", "Aligned by the mean electrostatic potential, HSE06's valence-band top lies 0.70 eV below r²SCAN's, and its conduction-band bottom 0.40 eV above r²SCAN's, whose gap is 2.24 eV with the supercell's settings. Unless it is said below, a deep level stays put while those edges move, so its depth changes by that edge's shift.", "With r²SCAN, VASP also relaxed the states that are stable or nearly so in a larger supercell, of 130 atoms whose images lie 12.4 Å apart, and corrected them likewise. That changed their energies by −0.02 eV at +1. The results include those changes, while the structures and any other state's energy are the first cell's. Counting from the valence-band top, the first cell alone gave (+1/0) shallow, under 0.01 eV from the conduction-band bottom by a hydrogen-like model.", "The level (+1/0) is shallow: no deeper state of its electron was found by a search that began in PBEsol, and a hydrogen-like model with a calculated band mass of 0.9 free-electron masses binds it by under 0.01 eV.", "At a charge of +1, it has 2 Ti at 2.10 Å and 4 Sr at 2.78 to 2.80 Å, where O had 2 Ti at 1.95 Å and 4 Sr at 2.76 Å.", "F₂ and O₂ are taken as no richer than at 1000 K and 1 bar, and all else is at 0 K. With the Fermi level less than 3.22 eV above the valence-band top its energy is below zero, so it would form until it had pushed the Fermi level back.", "A DX centre isn't ruled out, since the search has missed that deep state of charge −1 in other such donors. Only the nearest neighbours are listed, so longer bonds may be left out. In such a compound of Ti, HSE06's gap may be too wide as well as too narrow, and the levels' depths err with it. The edges' error also passes into the formation energies of charged states, and of those with a shallow or localised carrier."]}, "run_times": {"this_property": ["Our DFT code, r²SCAN single point (5 atoms, 128 k-points): 6 s on 4 vCPUs (Intel Xeon Platinum 8259CL).", "Our DFT code, HSE06 single point (5 atoms, 128 k-points): 5 s on 16 vCPUs (AMD EPYC).", "Our DFT code, r²SCAN single point with band energies (5 atoms, 500 k-points, bands at 4 k-points): 4 s on 4 vCPUs (AMD EPYC).", "Our DFT code, r²SCAN DFPT Γ-point phonons, permittivity and Born charges with their ground state (5 atoms, 256 k-points, 256-point k-mesh for the density and further k-points of its own for the field's response): 16 s on 4 vCPUs (Intel Xeon 6975P-C).", "pydefect, finite-size charge corrections, 7 runs: 2 to 3 s each on 4 vCPUs (AMD EPYC), summing to 15 s.", "Its runs, timed or not, include those on the perfect crystal, and any on an element, but not those behind its hull of competing phases."]}}